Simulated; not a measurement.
{"step": "CH3CH2I* → CH3CHI* + H*", "covered_by": "(Cp)*, 3 in the cell, or 1.9 a nm²", "abbreviations": {"Cp": "cyclopentadienyl, C5H5"}, "face": "Rh(111)", "about": "Part of a network of reactions for the thermal atomic layer deposition of Rh on itself. The slab was cut from the crystal at rev-vdW-DF2's lattice (a = 3.811 Å), and is 6.6 Å thick, with its lowest 50% of atoms held. In rev-vdW-DF2's tests of this slab with Cl, CO and an adatom, a finer k-mesh than the energies' moved an energy of adsorption by up to 0.01 eV (0.6%), a wider cell (where the site was the same) by 0.04 eV (2.1%), and more held layers by 0.06 eV (3.0%), where the percentages are of those energies' mean size. The clean slab has no moment in rev-vdW-DF2, but r²SCAN+rVV10 has a magnetic state that is 3 meV an atom lower, which isn't used.", "method": "Plane-wave PAW DFT in our DFT code. rev-vdW-DF2 made the structures and vibrations, from starts that learned potentials proposed, and r²SCAN+rVV10, optB88-vdW and RPBE are single points on those structures. optB88-vdW is close kin to rev-vdW-DF2, so their agreement shows little. RPBE has no dispersion, so it binds large fragments too weakly, to the slab and to each other. A star marks what is adsorbed. Energies are electronic, with no zero-point energy unless they say so. PET-MAD ran with D3 dispersion. The slab is Rh100, with its lowest 50 atoms held, in a cell of 1.57 nm² by 25 Å, with a dipole correction. Its k-mesh is 2×2 shifted for structures and 3×3 for energies, which are extrapolated from a Gaussian smearing of 0.2 eV. Each energy had a search for lower electronic states. rev-vdW-DF2's also tested for a magnet, and the other methods have spin only where it found one. In a bond or a structure the slab's atoms are marked (s) and the layer's (l), and z is from the slab's highest atom under the layer alone. Atoms count as bonded within 1.22 times the sum of their covalent radii plus 0.1 Å, and hollows of different stacking aren't told apart. Wavenumbers are with the slab held still, so by the reduced mass the stretch of a bond to one of its atoms is too low, by up to about half where that atom is much the lighter. The layer is held still too, so the stretch of a heavy atom's bond to one of its light atoms can be several times too low. The layer's copies are spectators, and whatever the equation names is added to them. Every structure has that same count, which stay whole on the slab but are arranged anew, and its energy is taken against the layer alone, as its own search arranged it, which needn't be the lowest way. What is added can squeeze the spectators into the rest of a small cell, which can cost more than on a wide face at this coverage. Only a metal atom that is added, bare or in a complex, may bond to spectators, and not if one of its ligands is their like. Any other bond to one counts as another species, and so as another step. Whether such a layer would form, or last at a process's temperature, isn't tested here. Each reactant and product is at its lowest found, in a cell of its own with the whole layer.", "the_layer_alone_in_rev-vdW-DF2": {"copies_by_their_bonds": {"C to 1 Rh (×5)": 3}}, "search": "The learned potential PET-MAD began 36 scans and 80 guesses with the bonds half made, and refined the lowest. DFT tried 3 of its lowest paths, and a lower one may exist. Moves between sites, of the spectators too, are taken to be faster than the step.", "known_errors": ["Against 15 barriers of small molecules on Ru, Rh, Ir and NiAl, derived from measurements (three are those of functionals that match molecular beams, one of them RPBE), the mean absolute error was 0.41 eV (46% of the mean size) in rev-vdW-DF2, 0.50 (55%) in r²SCAN+rVV10, 0.35 (39%) in optB88-vdW and 0.16 (18%) in RPBE. On average rev-vdW-DF2 put the 7 from the gas 0.56 eV (77%) too low, the 5 splittings on the surface 0.29 eV (31%) too low and the 3 recombinations 0.28 eV (22%) too high. In rev-vdW-DF2, 29 differences between them of over 0.2 eV (0.87 on average) were 58% off, and 86% had the right sign. So rev-vdW-DF2 missed our pass mark (0.2 eV and 25%, with differences under 50% off and 85% right in sign). RPBE met it. Trends between faces are barely tested. No measured case had a halogen, a precursor or a large ligand, or was on Mo or a silicide.", "That check is of clean faces. Among spectators only two values were checked, water's binding among O on Ru and CO's barrier to burning among O on Rh (with 0.44 of a layer, against the measured 0.5), and the mean absolute error was 0.18 eV (20% of the mean size) in rev-vdW-DF2, 0.33 (37%) in r²SCAN+rVV10, 0.18 (21%) in optB88-vdW and 0.27 (30%) in RPBE. These are too few for a pass.", "A lower arrangement may exist. A fragment that is no step's reactant has seldom had such a start.", "Of 161 random states and tops on covered faces, a search twice as long from another seed found one lower by over 0.1 eV for 29 (18%), by 1.12 eV at most, and only a higher one for 25. It found one for 1 of the 2 that had none.", "In 14 random cases with no spin in the narrower cells, VASP's r²SCAN+rVV10 gave the saddles' heights over their two ends within 0.008 eV of this program's on average (1.0% of their mean size), and 0.04 eV at worst."], "outcome": "On the lowest proposed path DFT couldn't converge this step's saddle, so the barrier is only an estimate, which may be too high or too low. The top is no stationary point: DFT relaxed it with its reacting coordinates held where PET-MAD's path was highest, and with springs on any other bond within the adsorbate that was about to part. ", "in_rev-vdW-DF2": {"apart": {"CH3CH2I*": "I to 3 Rh", "H*": "H to 3 Rh"}, "at_the_top": {"bonds_to_the_slab_Å": {"C5–Rh(s)": [2.08], "H6–Rh(s)": [1.79], "I8–Rh(s)": [2.62, 2.64, 3.02]}, "own_bonds_Å": {"C1–H2": 1.1, "C1–H3": 1.1, "C1–H4": 1.1, "C1–C5": 1.52, "C5–H6": 1.28, "C5–H7": 1.1, "C5–I8": 2.53}, "bader_charge_e": -0.1, "bader_charges_e": {"C1": 0.02, "H2": -0.0, "H3": 0.0, "H4": 0.01, "C5": -0.21, "H6": 0.02, "H7": 0.03, "I8": 0.02}, "work_function_eV": {"the_layer_alone": 4.02, "with_it": 3.84}, "wavenumbers_cm-1": "387i 21 65 71 98 139 166 241 278 561 777 918 984 1011 1162 1270 1338 1408 1412 1438 2891 2949 2982 2997", "to_the_nearest_spectators_Å": ["H7–H(l) 3.12", "I8–H(l) 3.29", "I8–H(l) 3.37"], "structure_Å": "C1 0.00 0.00 3.01; H2 -0.11 0.49 3.99; H3 0.04 -1.09 3.17; H4 0.97 0.29 2.57; C5 -1.14 0.35 2.07; H6 -1.43 -0.71 1.42; H7 -2.11 0.49 2.56; I8 -1.02 2.88 2.07; Rh(s) -0.97 0.28 0.00; Rh(s) -2.37 2.60 -0.16; Rh(s) 0.39 2.59 -0.14; Rh(s) -0.98 4.93 -0.15; H(l) -5.19 0.96 2.41; H(l) 0.62 5.71 2.43; H(l) -2.34 5.96 2.43"}}, "notes": ["CH3CHI* has no energy on this layer, as no state was found in which both stay whole, with no bond between them that would count as another species.", "Some of the clean face's values are from a cell of another width.", "The clean face's top is no saddle.", "Past the top further bonds part, to give CH3CH* + H* + I*, so the path doesn't end at the equation's products.", "Where a top lies below the reactants or the products, the barrier is only the rise to the higher of those.", "In RPBE the reactant lies above the free molecule at this structure, so barriers and rates from that state mean little there."], "doubts": ["The barrier to getting through the layer from the gas has no estimate here, and may be what limits this step."], "run_times": ["a search for a fragment's layers with the learned potential PET-MAD (160 atoms): 1,438 s on 16 vCPUs (AMD EPYC).", "anneals by molecular dynamics, and relaxations with a learned potential, and not DFT (130 atoms): 100 s on one shared H100.", "relaxations with a learned potential, and not DFT (130 atoms): 1 s on one shared H100.", "rev-vdW-DF2 relaxation of a slab in our DFT code, 4 runs (130 atoms): 118 to 147 s each on 16 vCPUs (AMD EPYC).", "rev-vdW-DF2 single point on a slab in our DFT code, with a search for lower electronic states, 3 runs (130 to 138 atoms): 117 to 2,385 s each on 16 vCPUs (AMD EPYC, Intel Xeon).", "a search for a fragment's poses with the learned potential PET-MAD (108 atoms): 525 s on 16 vCPUs (Intel Xeon).", "a search for a step's saddles with the learned potential PET-MAD, 2 runs (108 to 138 atoms): 3,937 to 5,059 s each on 16 vCPUs (Intel Xeon).", "a search for a fragment's poses among spectators with the learned potential PET-MAD (138 atoms): 667 s on 16 vCPUs (AMD EPYC).", "rev-vdW-DF2 search for a saddle and its ends in our DFT code, with the learned potential PET-MAD choosing the steps (138 atoms): 7,211 s on 16 vCPUs (AMD EPYC).", "r²SCAN+rVV10 single point on a slab in our DFT code, with a search for lower electronic states, 2 runs (130 to 138 atoms): 287 to 645 s each on 16 vCPUs (AMD EPYC, Intel Xeon).", "optB88-vdW single point on a slab in our DFT code, with a search for lower electronic states, 2 runs (130 to 138 atoms): 89 to 115 s each on 16 vCPUs (AMD EPYC).", "RPBE single point on a slab in our DFT code, with a search for lower electronic states, 2 runs (130 to 138 atoms): 79 to 182 s each on 16 vCPUs (AMD EPYC, Intel Xeon).", "rev-vdW-DF2 force constants of an adsorbate by finite differences in our DFT code, 2 runs (138 atoms): 1,963 to 2,389 s each on 16 vCPUs (Intel Xeon)."]}